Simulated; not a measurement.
{"material": "amorphous Ge₈S₅₀Te₄₂", "nominal_atomic_percent": {"Ge": 8.0, "S": 50.0, "Te": 42.0}, "how_its_cells_were_made": "A learned potential (a NEP) cooled 6 melts of about 100 atoms (starting temperature 1200 K) at 0.7 K/ps, under 0.3 GPa, and another, PET-MAD, annealed them. VASP, in r²SCAN+rVV10 without spin, then relaxed each glass's atoms and volume at 0 K. The melts were cooled under a load, which was chosen to bring six trial glasses near their measured densities. So fast a quench leaves more disorder than a real glass has, and the composition may really crystallise or unmix.", "cell": "Number 4 of 5. One cell's values scatter about the glass's.", "atoms_in_the_cell": {"Ge": 8, "S": 50, "Te": 42}, "structure": {"method": "A learned potential's quench, last relaxed in r²SCAN+rVV10 by our DFT code.", "cubic_cell_side_angstrom": 14.557, "positions_angstrom": {"Ge": [[4.06, 0.32, 13.21], [7.48, 0.46, 11.75], [3.61, 6.36, 0.28], [9.2, 0.59, 8.84], [9.5, 12.21, 6.83], [8.36, 11.8, 12.51], [7.68, 9.54, 7.42], [10.33, 13.61, 3.69]], "S": [[13.43, 9.21, 7.94], [5.43, 6.51, 4.67], [10.69, 11.82, 4.98], [2.13, 4.75, 0.64], [8.45, 1.95, 7.24], [8.81, 2.26, 11.58], [5.54, 5.75, 1.26], [3.78, 14.03, 4.01], [4.2, 11.32, 1.4], [13.85, 2.74, 0.49], [9.59, 10.45, 8.19], [1.01, 13.77, 1.06], [8.32, 8.77, 5.44], [11.97, 13.43, 2.19], [10.7, 4.5, 8.87], [4.36, 0.73, 0.8], [1.9, 5.86, 5.77], [13.74, 3.13, 13.1], [2.12, 1.24, 12.73], [8.04, 11.47, 2.55], [3.84, 12.65, 12.88], [7.56, 13.96, 9.78], [7.82, 4.46, 3.98], [8.34, 13.52, 2.61], [13.25, 5.06, 4.6], [2.69, 8.26, 1.21], [6.92, 7.84, 8.64], [5.18, 2.96, 8.75], [7.98, 13.77, 13.52], [12.5, 0.54, 5.37], [3.43, 10.87, 4.72], [5.2, 11.96, 14.26], [10.64, 1.05, 4.62], [3.78, 6.77, 12.68], [10.41, 1.43, 10.54], [13.82, 13.69, 12.02], [7.35, 12.52, 6.18], [6.76, 11.31, 11.06], [1.54, 9.06, 10.86], [2.53, 5.68, 9.76], [13.06, 11.14, 7.39], [10.68, 13.8, 7.88], [10.33, 7.02, 12.16], [2.38, 12.42, 3.95], [8.22, 10.15, 14.04], [5.44, 1.37, 11.8], [6.27, 11.29, 7.45], [9.31, 10.66, 1.16], [10.37, 11.94, 11.53], [4.49, 9.3, 1.57]], "Te": [[10.24, 4.81, 4.09], [12.98, 7.35, 6.27], [2.62, 10.91, 7.18], [7.32, 3.83, 8.27], [13.89, 0.05, 3.31], [3.58, 14.38, 7.21], [1.94, 1.38, 0.81], [14.29, 0.83, 8.82], [6.22, 8.74, 4.27], [1.56, 11.41, 10.06], [0.34, 12.12, 5.95], [13.38, 12.32, 13.95], [14.37, 6.09, 2.84], [7.37, 2.2, 3.27], [5.64, 9.32, 12.01], [11.93, 3.19, 7.16], [0.05, 3.35, 7.59], [10.9, 5.08, 1.39], [0.94, 10.47, 14.37], [12.36, 8.49, 1.85], [2.45, 1.48, 3.82], [2.31, 0.29, 9.63], [11.71, 10.31, 12.77], [1.18, 4.22, 11.44], [10.32, 6.71, 8.04], [13.76, 10.25, 3.42], [11.36, 8.13, 10.34], [11.78, 4.78, 12.61], [7.17, 6.91, 14.54], [7.31, 5.39, 12.19], [7.76, 2.59, 0.59], [13.97, 8.26, 14.01], [2.35, 4.87, 3.18], [4.8, 8.69, 9.51], [1.13, 7.44, 9.03], [13.54, 5.77, 10.59], [13.47, 12.32, 10.01], [4.07, 6.31, 6.67], [4.69, 4.53, 12.3], [3.96, 2.55, 6.65], [0.77, 8.25, 4.82], [10.52, 2.45, 0.67]]}}, "density": {"method": "The volume that VASP's r²SCAN+rVV10 gave after the learned potential's quench.", "known_error": "It was about 4% under the measured density in 32 chalcogenide glasses and films.", "g_per_cm3": 4.06}, "thermal_conductivity": {"method": "Calculated by the harmonic theory of Allen and Feldman, in r²SCAN+rVV10 without spin, by our plane-wave PAW DFT code. That relaxed the cell's atoms again at its volume, to 0.003 eV/Å, and found its force constants by perturbation theory, at 300 eV and Γ. They were interpolated to 4×4×4 wavevectors. The long-ranged forces of the Born charges are left out in this cell, where the filled and empty levels at that k-point, which may be a defect's, lie within 0.5 eV, and the levels there are smeared by 0.05 eV. A mode's diffusivity sums its couplings to the others by the heat flux, and we gave that sum's delta function a Gaussian's standard deviation of 0.43 meV, which is four spacings of the lower half of the modes. The modes have Bose–Einstein statistics, and the structure is frozen at every temperature. Anharmonicity, the long free paths of sound waves, any electrons' heat and a film's interfaces are left out.", "known_error": "It usually reads low, and it failed its check on changes. For about 35 chalcogenide glasses and films at room temperature, it gave a median of about 0.75 of the measured value, and 0.6 to 1.15 for eight in ten. Most bulk selenides read about 0.7, as did Ge₂Sb₂Te₅, the best-measured film, while one laboratory's films and two Te-rich glasses mostly read high. It followed the changes among bulk Ge–Ga–Se glasses, but among like tellurides it did worse than assuming none. Other temperatures are unchecked, and many such glasses soften or crystallise below 600 K.", "at_300_k_w_per_m_k": 0.128, "along_x_y_and_z_at_300_k_w_per_m_k": [0.123, 0.12, 0.142], "by_temperature_w_per_m_k": {"100 K": 0.116, "150 K": 0.123, "200 K": 0.126, "250 K": 0.128, "300 K": 0.128, "400 K": 0.129, "500 K": 0.13, "600 K": 0.13}}, "notes_on_the_results": {"remarks": ["One melt gave no relaxation. The relaxation stalled."]}, "run_times": ["r²SCAN+rVV10 relaxation, perturbation theory and Allen–Feldman sums in our DFT code (100 atoms): 774 s on 16 vCPUs (AMD EPYC)."]}